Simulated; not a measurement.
{"formula": "Tl2HgNp3O12", "space_group": "C2/m", "property": "band gap", "method": {"name": "HSE06, without phonons or spin–orbit coupling", "program": "dft", "known_error": "We have no test on such magnets, and in our tests on four magnetic dioxides of actinides HSE06 missed the measured gap by 0.3 eV on average."}, "notes": ["The least direct gap is taken within one spin.", "Spin–orbit coupling, which is left out, splits a partly filled f shell, and may change this gap markedly.", "Coordinates of k are in the reciprocal axes of the conventional cell.", "The remaining notes are on the crystal's structure and ground state.", "A partly filled 5f shell has several states in r²SCAN, and a calculation can end in one that is up to 0.1 eV per atom above the lowest, with another gap and another ranking of the magnetic orders. An order of the 5f electrons can distort a crystal far more here than it really does: in our tests it strained a cubic one by 3.5%.", "The ground state's moments on neptunium are the spins alone, without the orbital moments that spin–orbit coupling brings. The real moments on neptunium, and their order, may be quite different, or they may vanish.", "r²SCAN puts the filled 5f levels of neptunium too high and the empty ones too low, so the real gap may be much wider than r²SCAN's, as it was by 1.5 to 2 eV in our tests of three dioxides.", "r²SCAN can choose the wrong magnetic order, or give one to a crystal that really has none."], "caution": "The crystal's structure or ground state is in some doubt; see the notes after the results.", "structure": {"cell": {"a": 12.868, "b": 7.944, "c": 7.246, "beta": 119.32}, "sites": [["Tl", "4i", 0.3269, 0, 0.5344], ["Hg", "2a", 0, 0, 0], ["Np", "2c", 0, 0, 0.5], ["Np", "4e", 0.25, 0.25, 0], ["O", "4i", 0.083, 0, 0.3185], ["O", "4i", 0.2527, 0, 0.1102], ["O", "8j", 0.1179, 0.1842, 0.6842], ["O", "8j", 0.1378, 0.3025, 0.069]], "relaxed_in": "r²SCAN", "starting_structure": "a calculated one from the Alexandria database"}, "values": {"band_gap_eV": 2.62, "gap_type": "between opposite spins", "valence_top_at": "zone-boundary point k = (0, 0, 0.5)", "conduction_bottom_at": "Γ", "least_direct_gap_eV": 2.73, "least_direct_gap_at": "zone-boundary point k = (0, 0, 0.5)", "band_gap_with_spin_orbit_eV": null}, "ground_state": {"method": "r²SCAN", "program": "dft", "energy_above_hull_meV_per_atom": 54, "band_gap_eV": 0.83, "band_gap_with_spin_orbit_eV": 0.61, "magnetic_order": "ferromagnetic", "kind_of_order_is_decided_in_this_method": false}, "notes_on_the_results": {"notes": ["The valence top is in the minority spin, and the conduction bottom in the other.", "HSE06 with spin–orbit coupling isn't set up here for magnets. The change that the coupling makes in r²SCAN would leave a gap of 2.40 eV, but what it does to this partly filled shell there needn't hold in HSE06.", "The remaining notes are on the crystal's structure and ground state.", "The crystal's relaxation began in space group R-3m with 18 atoms in the primitive cell, and didn't keep that symmetry.", "The magnetic order is undecided, since the lowest states are too close to rank with confidence."]}, "run_times": {"this_property": ["HSE06 single point with band energies, 2 runs (18 atoms, 3×3×3 k-mesh, bands at 5 k-points, spin-polarised): 4.4 to 6.8 min each on 16 vCPUs (Intel Xeon).", "PBEsol+U single point, 2 runs (18 atoms, 2×2×2 k-mesh, spin-polarised): 30 to 33 s each on 4 vCPUs (Intel Xeon).", "PBEsol+U search for the lowest filling of the orbitals (18 atoms, 2×2×2 k-mesh, spin-polarised, light settings): 4.5 min on 4 vCPUs (Intel Xeon).", "Together these used 3.4 vCPU-hours."]}}